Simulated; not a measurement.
{"material": "amorphous Hf₅₀Ti₅₀ oxide", "family": "amorphous high-κ oxides", "design": {"base": "Hf", "second": "Ti", "second_percent": 50, "third": null, "third_percent": 0, "fourth": null, "fourth_percent": 0, "nitrogen": 0}, "nominal_atomic_percent": {"Hf": 16.67, "O": 66.67, "Ti": 16.67}, "method": "One cell of this glass, which learned potentials quenched from the melt and DFT then relaxed. One cell's values scatter about the glass's. Springs kept the hot anions from pairing. So fast a quench leaves more disorder than a real glass has, and the composition may really crystallise or unmix. VASP then calculated the cells in r²SCAN+rVV10 at one k-point, without spin. A cell counts as relaxed if no force is over 0.15 eV/Å. A learned potential proposes how the ions follow a strain or a field, and directions in which it slides are pinned. That can leave one cell's modulus a fifth too high. The moduli are Voigt's averages, an upper bound. Neighbours are counted within 1.32 times the cation's usual distance to its three nearest anions, and their means are over the cations. The mean bond length averages each kind of bond's median. The formation energy is from the elements' crystals and molecules, whose runs had their own cutoff and k-meshes, with no correction. The electrons' responses are plain r²SCAN's. The spectrum is of independent electrons on a finer mesh, with the empty bands raised by HSE06's shift. Tauc's line is fitted where α is 30,000 to 200,000 per cm, and no gap is given where it ends well below the cells' lowest transitions. The index is at 633 nm, from ε∞ in a finite field, with that spectrum's dispersion.", "check_against_measurements": {"summary": "Against measurements on dense films and bulk glasses of oxides and oxynitrides, this method's mean error, and its root-mean-square error in a change, were: density 1% low and 5% (45 cases); Young's modulus 18% low and 21% (29 cases); index 1% high and 3% (34 cases); dielectric constant κ 3% low and 37% (76 cases); Tauc gap 13% low and 23% (31 cases, and 1 with no value). Over amorphous materials of all sorts, they were 1% high and 2% for 50 bond lengths, and 1% high and 13% for 53 coordination numbers. No formation energy or thermal conductivity was compared.", "properties": {"density": {"bar": "met", "least_change_taken_as_resolved": "12%"}, "Young's modulus": {"bar": "missed, with an error in a change of 21% (23% among films), against a bar of 11% and 64% for predicting no change", "least_change_taken_as_resolved": "26%"}, "refractive index": {"bar": "missed, with an error in a change of 4.1% among films, against a bar of 3.5% and 19% for predicting no change", "least_change_taken_as_resolved": "7%"}, "dielectric constant κ": {"bar": "missed, with an error in a change of 37% (45% among films), against a bar of 15% and 90% for predicting no change", "least_change_taken_as_resolved": "57%"}, "Tauc gap": {"bar": "missed, with an error in a change of 23%, against a bar of 9% and 39% for predicting no change", "least_change_taken_as_resolved": "26%"}, "mean bond length": {"bar": "missed, with an error in a change of 2.7% among films, against a bar of 2% and 22% for predicting no change", "least_change_taken_as_resolved": "4%"}, "mean coordination number": {"bar": "missed, with an error in a change of 13% (15% among films), against a bar of 10% and 69% for predicting no change", "least_change_taken_as_resolved": "17%"}}}, "atoms_in_the_cell": {"Hf": 17, "O": 68, "Ti": 17}, "density_g_per_cm3": 6.633, "youngs_modulus_gpa": 116.159, "mean_coordination": 6.0, "mean_bond_length_angstrom": 2.026, "formation_energy_ev_per_atom": -3.511, "bulk_modulus_gpa": 91.856, "shear_modulus_gpa": 45.049, "failures": [], "structure_from_the_learned_potential": {"cubic_cell_side_angstrom": 10.781, "positions_angstrom": {"Hf": [[7.956, 1.419, 9.138], [10.376, 1.204, 3.489], [3.454, 8.877, 0.291], [5.862, 9.586, 8.479], [9.431, 6.743, 1.61], [1.687, 6.291, 5.139], [9.528, 5.733, 8.775], [6.546, 6.306, 3.952], [3.778, 8.364, 3.847], [1.587, 6.233, 10.724], [6.958, 9.226, 5.423], [6.947, 4.515, 6.903], [8.209, 1.16, 6.018], [1.682, 3.018, 9.345], [0.929, 9.218, 2.249], [2.957, 2.577, 1.614], [8.158, 3.726, 3.08]], "O": [[8.821, 10.137, 4.984], [5.387, 8.395, 0.886], [8.222, 7.548, 5.069], [1.643, 1.625, 3.205], [9.503, 7.878, 8.286], [8.452, 8.787, 0.904], [1.022, 2.48, 0.552], [3.119, 7.913, 5.876], [6.264, 4.764, 2.713], [7.459, 7.093, 2.325], [1.899, 0.728, 6.1], [8.941, 6.725, 10.435], [7.71, 4.689, 4.918], [3.321, 6.767, 0.904], [3.073, 2.89, 5.239], [7.273, 10.356, 7.118], [1.104, 9.272, 7.257], [3.073, 9.307, 2.265], [10.424, 0.021, 1.838], [6.376, 0.411, 4.93], [9.437, 1.66, 10.553], [0.842, 3.069, 7.461], [5.825, 1.075, 8.71], [6.897, 7.944, 9.21], [9.242, 5.526, 3.286], [6.639, 10.566, 2.285], [8.393, 4.351, 1.05], [6.936, 2.946, 10.013], [3.293, 1.841, 10.512], [0.464, 7.688, 1.049], [0.101, 5.204, 1.005], [5.542, 8.553, 6.671], [2.503, 4.613, 10.108], [3.391, 2.606, 8.083], [2.086, 8.147, 9.775], [1.913, 7.472, 3.584], [0.666, 6.438, 8.859], [4.65, 3.567, 1.087], [5.475, 3.365, 6.075], [3.862, 10.444, 7.663], [10.219, 1.621, 5.48], [3.131, 5.47, 6.341], [0.316, 4.905, 4.969], [9.057, 5.226, 6.87], [4.542, 7.503, 8.698], [5.087, 5.159, 7.984], [5.902, 6.202, 5.923], [6.877, 2.448, 1.993], [1.717, 10.26, 0.538], [3.567, 10.224, 4.777], [0.554, 9.989, 4.189], [9.981, 2.874, 2.48], [5.896, 8.49, 3.805], [10.336, 9.652, 9.836], [2.779, 4.458, 2.351], [1.064, 1.0, 9.025], [5.732, 5.589, 0.23], [4.27, 1.562, 3.046], [10.369, 4.002, 9.561], [7.56, 10.276, 9.672], [0.003, 7.28, 5.684], [9.451, 0.913, 7.761], [4.469, 10.169, 9.993], [7.684, 2.641, 7.307], [9.963, 8.187, 3.079], [4.488, 6.416, 3.451], [7.434, 5.38, 8.737], [8.156, 1.896, 4.046]], "Ti": [[9.521, 5.79, 5.17], [4.11, 1.071, 9.044], [0.395, 1.422, 7.148], [10.092, 3.519, 0.595], [3.88, 3.722, 6.668], [0.512, 8.405, 8.701], [4.26, 5.364, 1.834], [6.803, 8.765, 1.81], [2.7, 9.864, 6.462], [6.494, 3.79, 0.675], [4.49, 6.849, 6.948], [10.029, 8.764, 4.744], [0.241, 0.435, 10.661], [8.566, 8.66, 9.849], [2.931, 1.301, 4.47], [6.221, 1.174, 3.224], [5.921, 6.271, 9.373]]}}, "structure_relaxed_by_dft": {"cubic_cell_side_angstrom": 10.731, "positions_angstrom": {"Hf": [[7.896, 1.408, 9.101], [10.253, 1.145, 3.485], [3.466, 8.828, 0.269], [5.826, 9.548, 8.415], [9.386, 6.714, 1.602], [1.753, 6.187, 4.982], [9.486, 5.688, 8.737], [6.566, 6.278, 3.94], [3.803, 8.365, 3.826], [1.575, 6.206, 10.696], [6.963, 9.17, 5.39], [6.907, 4.497, 6.88], [8.167, 1.153, 6.0], [1.66, 3.007, 9.31], [0.967, 9.163, 2.239], [2.885, 2.608, 1.632], [8.1, 3.681, 3.072]], "O": [[8.813, 10.103, 4.914], [5.417, 8.313, 0.804], [8.214, 7.503, 5.062], [1.589, 1.62, 3.185], [9.472, 7.81, 8.23], [8.443, 8.768, 0.904], [0.991, 2.426, 0.558], [3.098, 7.872, 5.811], [6.232, 4.751, 2.703], [7.428, 7.066, 2.296], [1.896, 0.738, 6.087], [8.888, 6.702, 10.384], [7.674, 4.629, 4.908], [3.304, 6.754, 0.93], [3.011, 2.92, 5.2], [7.281, 10.283, 7.077], [1.059, 9.232, 7.178], [3.117, 9.295, 2.229], [10.369, 0.002, 1.813], [6.347, 0.398, 4.902], [9.367, 1.658, 10.521], [0.854, 3.089, 7.412], [5.799, 1.052, 8.607], [6.899, 7.906, 9.092], [9.15, 5.506, 3.278], [6.496, 10.53, 2.214], [8.332, 4.316, 1.04], [6.843, 2.91, 9.981], [3.277, 1.835, 10.493], [0.462, 7.658, 1.024], [0.084, 5.174, 1.023], [5.486, 8.54, 6.599], [2.492, 4.535, 10.208], [3.379, 2.608, 8.066], [2.088, 8.116, 9.709], [1.918, 7.498, 3.509], [0.683, 6.379, 8.839], [4.589, 3.577, 1.138], [5.438, 3.356, 6.028], [3.814, 10.37, 7.662], [10.165, 1.629, 5.461], [3.124, 5.46, 6.312], [0.345, 4.823, 4.887], [9.028, 5.174, 6.842], [4.521, 7.511, 8.668], [5.066, 5.168, 7.958], [5.9, 6.189, 5.909], [6.804, 2.438, 2.004], [1.713, 10.198, 0.523], [3.545, 10.202, 4.753], [0.582, 9.958, 4.173], [9.911, 2.841, 2.472], [5.906, 8.456, 3.769], [10.298, 9.6, 9.772], [2.736, 4.48, 2.444], [1.055, 1.017, 8.985], [5.692, 5.566, 0.237], [4.207, 1.583, 3.039], [10.328, 3.969, 9.523], [7.511, 10.222, 9.641], [0.081, 7.18, 5.605], [9.405, 0.917, 7.738], [4.493, 10.144, 9.967], [7.627, 2.626, 7.285], [9.941, 8.142, 3.074], [4.476, 6.398, 3.486], [7.409, 5.326, 8.72], [8.119, 1.846, 4.014]], "Ti": [[9.52, 5.718, 5.146], [4.092, 1.074, 9.032], [0.389, 1.44, 7.113], [10.021, 3.478, 0.614], [3.84, 3.702, 6.626], [0.524, 8.358, 8.648], [4.233, 5.355, 1.871], [6.787, 8.741, 1.773], [2.678, 9.807, 6.427], [6.425, 3.789, 0.679], [4.475, 6.838, 6.913], [10.032, 8.705, 4.738], [0.239, 0.444, 10.646], [8.548, 8.626, 9.789], [2.868, 1.31, 4.449], [6.135, 1.168, 3.21], [5.917, 6.268, 9.337]]}}, "run_times": ["melt and quench on the learned potential PET-MAD-S 1.6, 6 runs (102 atoms): 5,687 to 14,822 s each on 4 vCPUs (Intel Xeon).", "r²SCAN+rVV10 relaxation in VASP, 6 runs (102 atoms): 399 to 1,999 s each on 16 vCPUs (AMD EPYC, Intel Xeon).", "r²SCAN response to a field in VASP, 4 runs (102 atoms): 1,159 to 2,016 s each on 16 vCPUs (AMD EPYC, Intel Xeon).", "r²SCAN+rVV10 force constants in VASP, 4 runs (102 atoms): 757 to 1,000 s each on 16 vCPUs (AMD EPYC, Intel Xeon).", "r²SCAN+rVV10 elastic constants in VASP, 6 runs (102 atoms): 985 to 2,666 s each on 16 vCPUs (AMD EPYC, Intel Xeon).", "HSE06 levels in VASP, 4 runs (102 atoms): 201 to 255 s each on 16 vCPUs (AMD EPYC, Intel Xeon).", "r²SCAN optical spectrum in VASP, 4 runs (102 atoms): 689 to 934 s each on 16 vCPUs (AMD EPYC, Intel Xeon)."]}